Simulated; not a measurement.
{"formula": "Zr3PSe3", "space_group": "P2_1/m", "property": "Bader charges", "method": {"name": "r²SCAN, with Bader's analysis of the density", "program": "our DFT code", "known_error": "In our tests on over 100 crystals, our DFT code's and VASP's mean charges of an element differed by 0.01 e in the median, and by about 0.3 e at most, in perchlorates, where our DFT code's match a calculation with all the electrons."}, "notes": ["Sites are numbered by element in the order of the structure's list, and are given only where an element's atoms differ by 0.05 e or more.", "A Bader charge is not an oxidation state: in a salt it's usually smaller, and in an alloy it also counts how the atoms share the space.", "Our own script averages the atoms' charges, and gives any maximum of the density on a bond between two like atoms of a non-metal or metalloid to those atoms.", "Electrons between the atoms, as in an electride, count as an atom's unless the density has a maximum there."], "caution": "The crystal's structure or ground state is in some doubt; see the notes after the results.", "structure": {"cell": {"a": 7.681, "b": 3.811, "c": 10.665, "beta": 90.27}, "sites": [["Zr", "2e", 0.1044, 0.25, 0.1204], ["Zr", "2e", 0.1208, 0.25, 0.6362], ["Zr", "2e", 0.6594, 0.25, 0.1282], ["P", "2e", 0.1201, 0.25, 0.8768], ["Se", "2e", 0.137, 0.25, 0.3769], ["Se", "2e", 0.6186, 0.25, 0.87], ["Se", "2e", 0.6336, 0.25, 0.3765]], "relaxed_in": "r²SCAN", "starting_structure": "a calculated one from the Alexandria database"}, "values": {"mean_charges_e": {"Zr": 1.79, "P": -1.97, "Se": -1.14}, "charges_of_unlike_sites_e": {"Zr1": 1.71, "Zr2": 1.89, "Zr3": 1.79, "Se1": -1.15, "Se2": -1.23, "Se3": -1.03}, "mean_basin_volumes_Å3": {"Zr": 14.0, "P": 23.3, "Se": 30.3}}, "ground_state": {"method": "r²SCAN", "program": "our DFT code", "energy_above_hull_meV_per_atom": 37, "magnetic_order": "none"}, "notes_on_the_results": {"notes": ["The remaining notes are on the crystal's structure and ground state.", "The crystal lies 37 meV per atom above another structure of this formula, one built by analogy with a form of Hf₃PSe₃, in space group I4_132."]}, "run_times": {"this_property": ["Our DFT code, r²SCAN single point with Bader charges (14 atoms, 300 k-points): 17 s on 16 vCPUs (AMD EPYC)."]}}